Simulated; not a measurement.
{"formula": "SrSF", "space_group": "Cmce", "property": "quasiparticle band gap", "method": {"name": "G₀W₀ from r²SCAN, without phonons or spin–orbit coupling, but for the values that name the coupling", "program": "dft", "known_error": "In our tests on 44 semiconductors without heavy atoms, none an oxide, G₀W₀ from r²SCAN missed the measured band gap by 0.15 eV on average, and was more often too wide."}, "notes": ["For the gap with spin–orbit coupling, each band edge is moved as the coupling moves it in r²SCAN.", "Excitons absorb light below this gap: by some tens of meV in a covalent semiconductor, by up to several tenths of an eV in an oxide, and by 1 to 4 eV where molecular ions or separate groups, such as NO₂⁻ or VO₄³⁻, hold them.", "The DFT code gives the quasiparticle levels, and our own scripts extrapolate them in plane waves and k-points and interpolate them onto a denser mesh of k-points.", "Coordinates of k are in the reciprocal axes of the conventional cell."], "caution": "Some of these results are doubtful; see the notes after them.", "structure": {"cell": {"a": 13.201, "b": 6.047, "c": 6.042}, "sites": [["Sr", "8d", 0.1489, 0, 0], ["S", "8f", 0, 0.1234, 0.3766], ["F", "8e", 0.25, 0.2573, 0.25]], "relaxed_in": "r²SCAN", "starting_structure": "a calculated one from the Alexandria database"}, "values": {"band_gap_eV": 3.88, "gap_type": "indirect", "valence_top_at": "Γ", "conduction_bottom_at": "near k = (0.93, 0.26, 0.25)", "least_direct_gap_eV": 4.39, "least_direct_gap_at": "Γ", "numerical_error_eV": 0.09, "quasiparticle_weight_at_valence_top": 0.79, "quasiparticle_weight_at_conduction_bottom": 0.8, "gap_between_the_same_states_in_r²SCAN_eV": 2.02, "gap_between_the_same_states_with_bare_exchange_eV": 9.2, "band_gap_with_spin_orbit_eV": 3.88, "conduction_bottom_with_spin_orbit_at": "near k = (1, 0.27, 0.24)", "least_direct_gap_with_spin_orbit_eV": 4.39}, "ground_state": {"method": "r²SCAN", "program": "dft", "energy_above_hull_meV_per_atom": 13, "band_gap_eV": 2.0, "magnetic_order": "none"}, "notes_on_the_results": {"notes": ["In r²SCAN the valence-band top is at the zone-boundary point k = (1, 0, 0), where G₀W₀'s band is too near its own top to tell which is higher.", "On 27 k-points, with the screening and the empty bands cut off at 100 eV, G₀W₀'s gap is an unconverged 3.75 eV. Extrapolating the mesh, from 15 and 27 points, changes that by +0.03 eV. Extrapolating the basis, by runs with harder PAW files and cutoffs of up to 260 eV on a coarser mesh, and by a remainder that is fitted to higher cutoffs in small cells, changes it by +0.10 eV. An edge lies between the mesh's points, where the correction is interpolated. The numerical error is about ±0.09 eV, mostly from interpolating between the mesh's k-points.", "Spin–orbit coupling changes r²SCAN's gap by under 0.02 eV."]}, "run_times": {"this_property": ["G₀W₀@r²SCAN quasiparticle energies with their ground state, 5 runs (12 atoms): from 18 s (4 k-points, 594 bands, 100 eV screening cutoff) to 64 s (4 k-points, 1,207 bands, 165 eV screening cutoff) on 4 vCPUs (Intel Xeon), summing to 3.4 min.", "G₀W₀@r²SCAN quasiparticle energies with their ground state (12 atoms, 4 k-points, 2,342 bands, 260 eV screening cutoff): 54 s on 16 vCPUs (Intel Xeon).", "r²SCAN single point with band energies, 2 runs (12 atoms, 36 k-points): 5 s (bands at 9 k-points) and 5 s (bands at 2 k-points) on 4 vCPUs.", "r²SCAN+SOC single point with band energies (12 atoms, 36 k-points, with a search for the band edges over many further k-points): 56 s on 16 vCPUs (Intel Xeon).", "Together these used 44 vCPU-minutes."]}}